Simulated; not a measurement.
{"formula": "ScGa7N8", "space_group": "Cm", "property": "Seebeck coefficient against doping and temperature", "of": {"carriers": "electrons"}, "method": {"name": "Boltzmann equation at a constant relaxation time, on r²SCAN's bands with spin–orbit coupling", "program": "The DFT code and BoltzTraP2 26.3.1"}, "notes": ["BoltzTraP2 interpolated the bands from 214 k-points that symmetry leaves distinct, and misses further points near the edges by about 1 meV.", "Each mass is that of one parabolic band with as many electrons and the same conductivity or Seebeck coefficient.", "The values without an axis are for grains of all orientations side by side. In so low a symmetry the axes are the conductivity's principal ones, which are found anew at each doping and temperature.", "While one sign of carrier conducts, the coefficient depends on how the relaxation time changes with energy, and not on its length. The second set of values has scattering in proportion to the density of states, which in doped crystals missed measurements by more, nearly always falling short, and sometimes had the wrong sign.", "The highest power factor is sought among the dopings of 10¹⁷ to 10²¹ per cm³ that give the coefficient the carriers' own sign, and leave the Fermi level within 0.5 eV of the gap.", "Doping only moves the Fermi level in the static crystal's bands, which is crude at 10²¹ per cm³. Phonon drag and polarons are left out, and whether the crystal can be so doped or so heated isn't calculated.", "The remaining notes are on the crystal's structure and ground state.", "The gap in r²SCAN is typically 20 to 30% too narrow, by our tests."], "caution": "Some of these results are doubtful; see the notes after them.", "structure": {"cell": {"a": 10.434, "b": 6.445, "c": 7.64, "beta": 133}, "sites": [["Sc", "2a", 0, 0, 0], ["Ga", "2a", 0.0884, 0, 0.6671], ["Ga", "2a", 0.504, 0, 0.0043], ["Ga", "2a", 0.5812, 0, 0.6645], ["Ga", "4b", 0.2518, 0.2526, 0.5012], ["Ga", "4b", 0.338, 0.248, 0.1709], ["N", "2a", 0.1984, 0, 0.9997], ["N", "2a", 0.2771, 0, 0.6679], ["N", "2a", 0.6937, 0, 0.0023], ["N", "2a", 0.7623, 0, 0.6538], ["N", "4b", 0.027, 0.2599, 0.1763], ["N", "4b", 0.4406, 0.2518, 0.5021]], "relaxed_in": "r²SCAN", "starting_structure": "an ordered model of a disordered alloy, made by putting other elements into a structure from the Materials Project or the Crystallography Open Database and relaxing it with the learned potential PET-OMat"}, "values": {"net_doping_per_cm3": [1e+18, 1e+19, 1e+20, 1e+21], "seebeck_coefficient_microvolt_per_K": {"300 K": [-293, -120, -32, null], "600 K": [-383, -195, -62, null], "900 K": [-438, -245, -91, null]}, "seebeck_coefficient_with_scattering_by_density_of_states_microvolt_per_K": {"300 K": [-243, -84, -14, null], "600 K": [-331, -148, -31, null], "900 K": [-382, -192, -49, null]}, "seebeck_coefficient_by_axis_microvolt_per_K": {"best conducting": {"300 K": [-293, -120, -32, null], "600 K": [-383, -195, -62, null], "900 K": [-438, -245, -91, null]}, "second": {"300 K": [-293, -120, -32, null], "600 K": [-383, -195, -62, null], "900 K": [-438, -245, -91, null]}, "third": {"300 K": [-293, -120, -32, null], "600 K": [-383, -195, -63, null], "900 K": [-438, -245, -91, null]}}, "conductivity_over_relaxation_time_1e18_per_ohm_m_s": {"300 K": [0.13, 1.3, 11, null], "600 K": [0.12, 1.2, 10, null], "900 K": [0.12, 1.2, 10, null]}, "conductivity_over_relaxation_time_by_axis_1e18_per_ohm_m_s": {"best conducting": {"300 K": [0.13, 1.3, 11, null], "600 K": [0.13, 1.2, 11, null], "900 K": [0.12, 1.2, 10, null]}, "second": {"300 K": [0.13, 1.3, 11, null], "600 K": [0.13, 1.2, 11, null], "900 K": [0.12, 1.2, 10, null]}, "third": {"300 K": [0.13, 1.3, 10, null], "600 K": [0.12, 1.2, 10, null], "900 K": [0.12, 1.1, 10, null]}}, "fermi_level_above_the_conduction_band_bottom_eV": {"300 K": [-0.02, 0.07, 0.33, null], "600 K": [-0.1, 0.04, 0.33, null], "900 K": [-0.2, 0.0, 0.31, null]}, "conductivity_mass_in_electron_masses": {"300 K": [0.21, 0.22, 0.27, null], "600 K": [0.23, 0.23, 0.27, null], "900 K": [0.24, 0.24, 0.28, null]}, "seebeck_mass_in_electron_masses": {"300 K": [0.21, 0.21, 0.23, null], "600 K": [0.21, 0.21, 0.23, null], "900 K": [0.22, 0.22, 0.23, null]}, "highest_power_factor_over_relaxation_time_1e10_W_per_m_K2_s": {"300 K": 1.8, "600 K": 5.1, "900 K": 9.1}, "doping_at_that_power_factor_per_cm3": {"300 K": 9e+18, "600 K": 2e+19, "900 K": 5e+19}, "seebeck_coefficient_at_that_power_factor_microvolt_per_K": {"300 K": -130, "600 K": -136, "900 K": -134}, "gap_of_these_bands_eV": 2.57}, "ground_state": {"method": "r²SCAN", "program": "dft", "energy_above_hull_meV_per_atom": 71, "magnetic_order": "none"}, "notes_on_the_results": {"notes": ["The bands have a gap of 2.57 eV, against a gap of 2.57 eV without spin–orbit coupling.", "Within 0.3 eV of their bottom, the conduction bands have minima at Γ (one valley).", "A null Seebeck coefficient at one doping is where the Fermi level would lie over 0.5 eV beyond the gap, which wasn't calculated."], "on_the_method": {"known_error": "In our only tests with gaps over 1 eV in r²SCAN, on three oxides and TiCoSb, whose gaps reach 2.2 eV, it fell short of all 14 measured coefficients, typically by a third."}}, "run_times": {"this_property": ["r²SCAN+SOC single point with band energies, 3 runs (16 atoms, 45 k-points): from 25 s (bands at 42 k-points) to 44 s (bands at 136 k-points) on 16 vCPUs (AMD EPYC), summing to 1.7 min.", "BoltzTraP2, band interpolation and Boltzmann transport (16 atoms, 18 bands, 214 irreducible k-points): 10 s on 4 vCPUs (AMD EPYC).", "BoltzTraP2, band interpolation and search for valleys (16 atoms, 18 bands, 214 irreducible k-points): 4 s on 4 vCPUs (AMD EPYC).", "Together these used 28 vCPU-minutes."]}}